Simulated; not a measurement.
{"formula": "V3WCr", "space_group": "C2/m", "property": "magnetic ground state among collinear orders", "method": {"name": "r²SCAN", "program": "dft", "known_error": "On metals of V to Ni other than oxides and halides in our tests, it told rightly whether a magnet has a net moment or is an antiferromagnet in 82 of 96, made strong magnets' net moments 14% too large on average, and gave moments to 13 of 22 that have no magnetic order. Its competing phases and elements may have used any of our builds. Put on one zero, their energies agreed within 0.13 meV per atom in nine of ten, but about one magnetic run in fifty ended in another state."}, "notes": ["The values leave out spin–orbit coupling.", "r²SCAN puts the magnetic metals Cr, Fe and Co too low in energy beside many of their compounds, so one that has been made can seem unstable, most of all where that element is among its competing phases."], "structure": {"cell": {"a": 15.203, "b": 2.988, "c": 6.006, "beta": 101.79}, "sites": [["V", "4i", 0.1033, 0, 0.0521], ["V", "4i", 0.3005, 0, 0.1554], ["V", "4i", 0.3017, 0, 0.6453], ["W", "4i", 0.4995, 0, 0.2547], ["Cr", "4i", 0.1027, 0, 0.5518]], "relaxed_in": "r²SCAN", "starting_structure": "a calculated one from the Alexandria database"}, "values": {"magnetic_order": "none", "kind_of_order_is_decided_in_this_method": true, "net_moment_μB_per_formula_unit": 0.0}, "ground_state": {"method": "r²SCAN", "program": "dft", "energy_above_hull_meV_per_atom": 50}, "notes_on_the_results": {"notes": ["No lower state came from starting with parallel or opposed spins."]}}